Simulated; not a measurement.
{"formula": "PbFeO(BO3)", "space_group": "Pnma", "property": "the elastic constants, and the bulk, shear and Young's moduli, in a hybrid", "method": {"name": "small strains in a hybrid, starting from the crystal as relaxed in HSEsol", "program": "dft", "run_in": "HSEsol", "as_run": ["The DFT code strained the relaxed crystal in HSEsol. Its stresses aren't corrected for its coarse k-mesh, since we make no such correction for a magnetic insulator."], "by_quantity": ["bulk modulus: HSEsol, Hill's mean"], "in_general": "The crystal is strained slightly along each independent direction, in the hybrid that relaxed it and its own magnetic order. Each cell's atoms are relaxed on a coarse k-mesh, and r²SCAN's change of stress on a fine one corrects for that, except in a magnetic or correlated insulator, or where a strain nearly closes r²SCAN's gap. The moduli are Hill's means at 0 K. The DFT code relaxes the crystal and each strained cell's atoms, and gives the stresses. Our own scripts combine them and fit the constants."}, "notes": ["The DFT code strained the relaxed crystal in HSEsol. Its stresses aren't corrected for its coarse k-mesh, since we make no such correction for a magnetic insulator."], "caution": "Some of these results are doubtful; see the notes after them.", "values": {"bulk_modulus_in_GPa": 73, "shear_modulus_in_GPa": 38, "Young's_modulus_in_GPa": 98}, "structure": {"cell": {"a": 7.119, "b": 5.941, "c": 8.189}, "sites": [["Pb", "4c", 0.0745, 0.25, 0.359], ["Fe", "4a", 0, 0, 0], ["B", "4c", 0.2797, 0.25, 0.7678], ["O", "4c", 0.1776, 0.25, 0.9095], ["O", "4c", 0.3988, 0.25, 0.3814], ["O", "8d", 0.167, 0.5502, 0.197]], "relaxed_in": "HSEsol", "starting_structure": "a measured one from the Crystallography Open Database"}, "notes_on_the_results": {"notes": ["Elastic constants in GPa (atoms relaxed under strains of about 1%, x along a and y in the plane of a and b): C₁₁ = 64.4, C₁₂ = 43.3, C₁₃ = 69.1, C₂₂ = 211, C₂₃ = 80.9, C₃₃ = 116, C₄₄ = 72.5, C₅₅ = 66.0, C₆₆ = 51.6.", "A polycrystal, by Hill's mean: bulk modulus 73.2 GPa, shear modulus 38.5 GPa, Young's modulus 98.2 GPa, Poisson's ratio 0.28. The crystal is so anisotropic that the mean is only a rough guide, since Reuss's and Voigt's bounds put the bulk modulus between 60.1 and 86.4 GPa and the shear modulus between 25.7 and 51.2 GPa."]}, "run_times": {"this_calculation": ["HSEsol relaxation in a fixed cell for the elastic constants, 7 runs (28 atoms, 16 k-points, spin-polarised): from 13 min (7 steps) to 40 min (9 steps) on 16 vCPUs, summing to 2.7 h."]}}